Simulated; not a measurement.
{"material": "amorphous Ti₃₀Ga₂₉Ge₂₁Si₂₀ oxide", "nominal_atomic_percent": {"Ga": 10.16, "Ge": 7.36, "O": 64.97, "Si": 7.01, "Ti": 10.51}, "how_its_cells_were_made": "The learned potential PET-MAD-S 1.6 cooled 6 melts of about 99 atoms (starting temperature 3400 to 3700 K) at 75 to 82 K/ps, with its pressure corrected to DFT's, to 45% of their starting temperature, and then to 300 K in a few ps. VASP, in r²SCAN+rVV10 without spin, then relaxed each glass's atoms and volume at 0 K. Springs kept the hot anions from pairing. So fast a quench leaves more disorder than a real glass has, and the composition may really crystallise or unmix.", "cell": "Number 1 of 6. One cell's values scatter about the glass's.", "atoms_in_the_cell": {"Ga": 10, "Ge": 7, "O": 63, "Si": 7, "Ti": 10}, "structure": {"method": "A learned potential's quench, last relaxed in r²SCAN+rVV10 by our DFT code.", "cubic_cell_side_angstrom": 10.773, "positions_angstrom": {"Ga": [[2.6, 9.6, 1.92], [0.78, 5.16, 6.08], [0.79, 8.84, 10.08], [3.96, 9.33, 9.75], [9.9, 1.48, 1.28], [2.59, 7.59, 7.52], [6.06, 5.25, 3.37], [9.94, 2.0, 5.58], [2.66, 5.22, 4.0], [7.75, 6.63, 8.18]], "Ge": [[5.12, 6.31, 6.14], [3.56, 4.56, 1.24], [0.49, 0.44, 8.4], [4.23, 2.52, 8.46], [6.8, 8.56, 10.2], [6.16, 10.77, 8.23], [8.06, 2.96, 3.23]], "O": [[0.28, 4.64, 9.09], [4.1, 5.14, 2.82], [10.29, 9.73, 8.81], [2.32, 0.54, 4.96], [7.98, 4.81, 3.46], [3.44, 10.32, 0.47], [2.52, 4.92, 5.75], [0.76, 2.32, 0.83], [7.74, 1.21, 2.58], [6.43, 10.31, 9.98], [1.44, 4.05, 3.26], [3.6, 9.25, 3.43], [6.73, 6.93, 6.67], [2.31, 7.04, 3.85], [2.43, 8.41, 9.2], [6.92, 9.72, 6.99], [1.95, 4.87, 0.76], [0.06, 1.52, 4.07], [2.68, 8.68, 6.0], [7.97, 8.33, 8.9], [5.48, 4.97, 5.13], [4.84, 1.23, 3.33], [10.08, 0.61, 6.87], [8.34, 2.52, 4.91], [4.83, 10.46, 5.58], [5.16, 8.03, 10.22], [3.58, 1.97, 6.96], [1.98, 0.57, 2.32], [7.85, 7.22, 4.26], [5.84, 1.76, 8.5], [4.77, 5.22, 0.22], [7.82, 8.8, 0.83], [9.37, 6.04, 7.81], [4.73, 4.18, 8.58], [6.02, 9.77, 2.11], [5.8, 1.38, 0.86], [6.67, 5.95, 9.4], [6.95, 9.51, 4.23], [9.45, 8.08, 2.71], [9.82, 10.48, 1.65], [10.76, 7.22, 9.89], [10.69, 3.51, 6.65], [4.13, 6.63, 7.52], [1.02, 8.75, 1.28], [6.66, 3.52, 10.26], [10.25, 5.62, 2.04], [8.82, 3.26, 8.54], [10.38, 5.82, 4.88], [6.33, 6.82, 2.34], [3.17, 2.04, 9.77], [0.4, 2.1, 8.86], [6.22, 3.37, 2.67], [1.05, 6.51, 7.47], [1.15, 0.05, 10.18], [0.63, 9.69, 3.65], [8.51, 1.35, 0.02], [9.5, 3.06, 2.15], [1.88, 10.62, 7.61], [3.77, 2.8, 1.51], [9.1, 8.77, 6.21], [4.44, 10.25, 8.19], [4.78, 7.57, 4.9], [7.92, 0.68, 8.28]], "Si": [[5.19, 2.21, 2.1], [3.25, 8.09, 4.59], [5.71, 4.74, 9.78], [10.41, 3.4, 8.29], [1.23, 0.47, 3.81], [10.54, 9.21, 2.34], [10.72, 6.2, 8.68]], "Ti": [[7.15, 0.22, 1.18], [5.25, 10.34, 3.87], [0.52, 4.16, 1.79], [9.35, 6.17, 3.53], [7.45, 8.39, 5.61], [7.66, 2.24, 9.44], [3.25, 0.22, 6.48], [8.87, 9.97, 7.57], [7.27, 8.27, 2.63], [2.23, 1.26, 0.33]]}}, "density": {"method": "The volume that VASP's r²SCAN+rVV10 gave after the learned potential's quench.", "known_error": "It was 4% from the measured density (root mean square) in 45 oxide glasses and dense films.", "g_per_cm3": 3.84}, "thermal_conductivity": {"method": "Calculated by the harmonic theory of Allen and Feldman, in r²SCAN+rVV10 without spin, by our plane-wave PAW DFT code. That relaxed the cell's atoms again at its volume, to 0.003 eV/Å, and found its force constants by perturbation theory, at 500 eV and Γ. They were interpolated to 4×4×4 wavevectors, with the long-ranged forces of the Born charges. A mode's diffusivity sums its couplings to the others by the heat flux, and we gave that sum's delta function a Gaussian's standard deviation of 1.3 meV, which is four spacings of the lower half of the modes. The modes have Bose–Einstein statistics, and the structure is frozen at every temperature. Anharmonicity, the long free paths of sound waves, any electrons' heat and a film's interfaces are left out.", "known_error": "It usually reads low, and it failed its check on films. For about 55 bulk oxide glasses at room temperature, it gave a median 0.8 of the measured value, and 0.65 to 1.1 for eight in ten. About a quarter of those were measured as diffusivities, which we multiplied by our own heat capacities. For 19 oxide and nitride films the median was 0.8 too, but that range was 0.5 to 1.6, and it predicted the changes between one laboratory's films no better than assuming none. In–Zn and In–Ga–Zn oxides read 0.45 to 0.75, and no oxide of Hf or Zr could be checked. Other temperatures are nearly unchecked, and the cold values can be much lower still, as Si₃N₄'s was at 100 K.", "at_300_k_w_per_m_k": 0.749, "along_x_y_and_z_at_300_k_w_per_m_k": [0.762, 0.739, 0.745], "by_temperature_w_per_m_k": {"100 K": 0.399, "150 K": 0.537, "200 K": 0.631, "250 K": 0.698, "300 K": 0.749, "400 K": 0.815, "500 K": 0.855, "600 K": 0.88}}, "dielectric_response": {"method": "Perturbation theory in r²SCAN+rVV10 by our DFT code, on a shifted 2×2×2 mesh, with the ions' part from the harmonic modes at Γ. One soft mode can dominate that part in a cell.", "known_error": "These weren't themselves checked against measurements. In 356 oxide cells both constants were a median 2% above those of a method in VASP, whose static constant erred by about 25% against measured oxides. That one was 1.6 to 1.8 times too high for five of nine films with much La or Zr, and only 0.4 to 0.6 of the four highest measured constants, those of Nb₂O₅, SrTa₂O₆, LaLuO₃ and a bismuth borate.", "electronic_dielectric_constant": 3.45, "static_dielectric_constant": 11.0, "mean_born_charges_e": {"Ga": 3.01, "Ge": 3.62, "O": -1.98, "Si": 3.49, "Ti": 4.48}}, "run_times": ["r²SCAN+rVV10 relaxation, perturbation theory with a field and Allen–Feldman sums in our DFT code (97 atoms): 530 s on 16 vCPUs (AMD EPYC)."]}